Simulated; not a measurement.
{"subject": "Segregation of Pt to the coincidence interface of Mo(110) with Al-terminated α-Al2O3(0001)", "series": ["Guests at the coincidence interface of Mo(110) with Al-terminated α-Al2O3(0001), in which the guest changes", "Pt at the interfaces of Mo (bcc), in which the other material or the faces that meet changes"], "method": "Plane-wave PAW r²SCAN, at a cutoff of 570 eV, with no spin–orbit coupling, zero-point energy or entropy. The periodic cell has 150 sites and one guest for every 0.77 nm² of the interface, 8.2 Å from its images. Its size is fixed, and its second interface, whose atoms are held, is 13.8 Å away across the Mo. The learned potential PET-MAD proposed forms at the interface from 34 starts. r²SCAN relaxed 7 of those forms, mostly the likeliest to be lowest. The perfect crystal, in a cell of 128 sites, was searched likewise. The starts had the guest both on sites and in holes, and an atom that it replaces goes to the perfect crystal. A guest beside a vacancy wasn't tried, and a large one may lie lower there. Nor was it tried on the sites of the Al2O3 or inside that, where it may lie lower. Relaxations ran to 0.015 eV/Å, looser than the program's default, on 5 k-points with a Gaussian smearing of 0.25 eV. Each energy is a single point on 31 k-points, at a smearing of 0.15 eV, with a search for lower electronic states, extrapolated to no smearing. In those the program solves a few k-points and interpolates to the rest, which isn't its default, and the search's trials take a coarser mesh. The other cells' meshes are about as dense. The other methods are such single points on r²SCAN's lowest structures, scaled to their own volume of Mo: PBEsol (510 eV, lengths × 0.9932) and RPBE (510 eV, lengths × 1.008). Neighbours are an element's atoms up to 1.25 times as far as its nearest. A segregation energy is a form's energy less that of the guest's lowest form in the perfect crystal, so a negative one means that the interface binds it. Whether the guest would dissolve or precipitate isn't tested.", "known_errors": "In our tests on 6 cases at interfaces, twice the area moved the lowest segregation energy by 0.04 eV on average (8% of the mean size, and at most 0.11 eV), and the change in the work of separation by 0.07 eV on average (8% of the mean size, and at most 0.18 eV). Harder searches on other potentials found a form over 0.05 eV lower, in the bulk or at the interface, in none of 20 random cases, and on the faces in 4 of 20. None of those tests had a compound wire or SiO2. ", "lab_check": "Too few measurements could be compared to pass or fail our segregation energies at interfaces. Against the only one, a loosely measured enthalpy at Al's interface with Al₂O₃, r²SCAN bound the guest too weakly, by 57% of the measured size.", "clean_interface": {"method": "r²SCAN", "surface_cells_of_wire_and_partner": [11, 4], "angle_between_their_shortest_lattice_vectors_deg": 7.1, "wire_strain_percent": 0, "partner_principal_strains_percent": [2.4, -3.9], "wire_thickness_A": 13.8, "partner_thickness_A": 10.2, "wire_atoms_in_a_full_layer": 11, "wire_atoms_added_at_the_interface": 4, "wires_outer_layers": [{"atoms": 4, "spacing_from_the_partners_first_layer_A": 0.72}, {"atoms": 11, "spacing_from_the_partners_first_layer_A": 2.68}], "pairs_across_the_interface": {"Mo-Al": {"shortest_A": 2.71, "within_3.3_A": {"pairs_per_nm2": 31.1, "mean_A": 3.03}}, "Mo-O": {"shortest_A": 1.98, "within_2.64_A": {"pairs_per_nm2": 14.2, "mean_A": 2.2}}}, "work_of_separation_J_m2": 2.13, "parted_face": "The faces keep the interface's own arrangement or number of atoms, so they aren't both perfect.", "work_of_adhesion_against_a_perfect_face_J_m2": 1.45, "work_of_parting_one_layer_within_the_wire_J_m2": 5.92, "found_by": "learned potentials' searches over translations and the number of the wire's atoms, with the lowest forms relaxed in r²SCAN. The orientation and termination were chosen, and the interface was kept sharp.", "works_between_the_materials": "They're of this form in a slab with the oxide's far face bare, since a second interface raises them."}, "in_the_perfect_crystal": [{"form": "in place of Mo", "r²SCAN": {"site_without_the_guest": {"neighbours": "14 Mo at a mean 2.91 Å", "Voronoi_volume_A3": 15.6}, "guest_to_neighbours_A": {"Mo": [2.78, 2.78, 2.78, 2.78, 2.78, 2.78, 2.78, 2.79, 3.1, 3.1, 3.1, 3.1, 3.1, 3.1]}, "guest_Voronoi_volume_A3": 16.1, "largest_move_of_the_host_A": 0.06, "guest_Bader_charge_e": -1.36}}], "at_the_interface": [{"form": "in place of Mo, 1.6 Å from the plane", "such_places_per_nm2": 1.3, "r²SCAN": {"site_without_the_guest": {"neighbours": "11 Mo at a mean 2.89 Å and 1 Al at a mean 2.91 Å", "Voronoi_volume_A3": 17.1}, "guest_to_neighbours_A": {"Al": [2.63], "Mo": [2.72, 2.72, 2.79, 2.81, 2.92, 2.93, 2.94, 3.02, 3.13, 3.3, 3.32], "O": [3.52, 3.69, 3.93, 4.27]}, "guest_Voronoi_volume_A3": 17.7, "largest_move_of_the_host_A": 0.08, "guest_Bader_charge_e": -1.68, "segregation_energy_eV": -1.48}}, {"form": "in place of Mo, 1.6 Å from the plane", "such_places_per_nm2": 1.3, "r²SCAN": {"site_without_the_guest": {"neighbours": "10 Mo at a mean 2.88 Å, 2 Al at a mean 3.09 Å and 1 O at a mean 3.49 Å", "Voronoi_volume_A3": 17.3}, "guest_to_neighbours_A": {"Al": [2.73, 3.13], "Mo": [2.75, 2.79, 2.79, 2.82, 2.82, 2.84, 3.02, 3.09, 3.16, 3.21], "O": [3.38, 4.18]}, "guest_Voronoi_volume_A3": 17.7, "largest_move_of_the_host_A": 0.09, "guest_Bader_charge_e": -1.67, "segregation_energy_eV": -1.45}}, {"form": "in place of Mo, 1.6 Å from the plane", "such_places_per_nm2": 1.3, "r²SCAN": {"site_without_the_guest": {"neighbours": "11 Mo at a mean 2.89 Å and 1 Al at a mean 3.07 Å", "Voronoi_volume_A3": 17.7}, "guest_to_neighbours_A": {"Mo": [2.74, 2.77, 2.81, 2.82, 2.85, 2.87, 2.9, 2.9, 3.19, 3.2, 3.22], "Al": [2.79], "O": [3.55, 3.89, 3.95]}, "guest_Voronoi_volume_A3": 18.0, "largest_move_of_the_host_A": 0.1, "guest_Bader_charge_e": -1.52, "segregation_energy_eV": -1.31}}, {"form": "interstitial, on the plane", "such_places_per_nm2": 1.3, "r²SCAN": {"nearest_site_of_the_clean_cell_A": 2.01, "guest_to_neighbours_A": {"O": [2.17], "Al": [2.44, 2.88], "Mo": [2.48, 2.57, 2.76, 2.85, 2.88, 2.92]}, "guest_Voronoi_volume_A3": 14.8, "largest_move_of_the_host_A": 0.29, "guest_Bader_charge_e": -1.38, "segregation_energy_eV": -1.0}}, {"form": "in place of Mo, 1.5 Å from the plane", "such_places_per_nm2": 1.3, "r²SCAN": {"site_without_the_guest": {"neighbours": "10 Mo at a mean 2.85 Å and 2 Al at a mean 3.24 Å", "Voronoi_volume_A3": 17.1}, "guest_off_that_site_A": 0.55, "guest_to_neighbours_A": {"Mo": [2.62, 2.63, 2.66, 2.79, 2.85, 2.99, 3.01], "Al": [2.68, 3.13], "O": [3.31, 3.45, 3.69, 3.83]}, "guest_Voronoi_volume_A3": 17.6, "largest_move_of_the_host_A": 0.16, "guest_Bader_charge_e": -1.63, "segregation_energy_eV": -0.92}}, {"form": "in place of Mo, 1.6 Å from the plane (the roomiest site)", "such_places_per_nm2": 1.3, "r²SCAN": {"site_without_the_guest": {"neighbours": "11 Mo at a mean 2.89 Å, 1 Al at a mean 3.18 Å and 4 O at a mean 4.09 Å", "Voronoi_volume_A3": 17.9}, "guest_off_that_site_A": 0.35, "guest_to_neighbours_A": {"Mo": [2.68, 2.69, 2.74, 2.78, 2.87, 2.92, 2.92, 3.11], "Al": [2.85], "O": [3.39, 3.75, 3.93, 4.16]}, "guest_Voronoi_volume_A3": 18.5, "largest_move_of_the_host_A": 0.09, "guest_Bader_charge_e": -1.43, "segregation_energy_eV": -0.62}}, {"form": "in place of Mo, 0.3 Å from the plane, towards the Al2O3 (the tightest site)", "such_places_per_nm2": 1.3, "r²SCAN": {"site_without_the_guest": {"neighbours": "3 O at a mean 2.22 Å, 6 Mo at a mean 2.71 Å and 4 Al at a mean 2.88 Å", "Voronoi_volume_A3": 12.4}, "guest_off_that_site_A": 0.41, "guest_to_neighbours_A": {"O": [2.35, 2.47, 2.9], "Mo": [2.48, 2.53, 2.71, 2.71, 2.79, 2.92], "Al": [2.61, 2.84, 2.96]}, "guest_Voronoi_volume_A3": 13.9, "largest_move_of_the_host_A": 0.32, "guest_Bader_charge_e": -1.15, "segregation_energy_eV": -0.08}}], "lowest_form": {"segregation_energy_eV": {"r²SCAN": -1.48, "PBEsol": -1.39, "RPBE": -1.38}, "agreement": "The methods agree on the sign. In r²SCAN, PBEsol and RPBE the interface binds the guest. They span 0.10 eV, or 7% of the largest."}, "cohesion": {"method": "The cell is parted between its two materials by 13 Å of vacuum, with a dipole correction, and relaxed. The change in the work of separation is the guest's energy on the faces less that in its lowest form at the interface (Rice and Wang's measure), so a positive one strengthens it and a negative one embrittles it. This is ideal brittle parting, with no plasticity, and it matters only as far as the guest gathers there. r²SCAN relaxed 4 of the potential's forms on the faces. The two materials stay joined at the cell's second interface.", "lab_check": "This sort missed its lab check, of the sign of a guest's effect on adhesion. With the guest in the lowest form that counted on either face, r²SCAN (in some cases r²SCAN+rVV10) had the right sign in 12 of 13 cases where it lowers a measured adhesion, and in 6 of 11 where it raises one (3 of 11 before we found values on oxides' faces unsound, and stopped counting them). With the guest kept on the wire's face those were 9 of 13 and 9 of 11. Most of the measurements are loose, and a bare face can be far more reactive than a real one.", "with_the_guest_on_the_face_of_the_wire": {"form": "in place of Mo, in the outermost plane of the face of Mo, which is only of adatoms", "r²SCAN": {"site_without_the_guest": {"neighbours": "4 Mo at a mean 2.57 Å"}, "guest_to_neighbours_A": {"Mo": [2.54, 2.57, 2.72, 2.76, 3.03]}, "largest_move_of_the_host_A": 0.2, "guest_Bader_charge_e": -0.95, "change_in_work_function_eV": 0.25, "segregation_energy_eV": -1.94}, "change_in_work_of_separation_eV_per_guest": {"r²SCAN": -0.46, "PBEsol": -0.43, "RPBE": -0.56}, "at_this_coverage": {"r²SCAN": {"J_m2": -0.1, "percent_of_the_clean_work": -4.5}}, "agreement": "The methods agree on the sign. In r²SCAN, PBEsol and RPBE it lowers the work of this parting, which may not be the easiest. They span 0.13 eV, or 23% of the largest."}, "with_the_guest_on_the_face_of_the_other_material": "No value is given. In this cell a guest there can trade electrons with the wire, through the second interface, which it couldn't once they were parted. "}, "structure": {"about": "The lowest form at the interface, relaxed in r²SCAN, in Å, from the guest outwards. The interface is normal to z.", "cell": [[6.367, 5.145, 0.0], [-5.457, 7.718, 0.0], [0.177, 0.092, 24.071]], "atoms": "Pt 0.00 0.00 0.00; Al 0.48 -0.35 2.56; Mo -1.95 0.84 1.70; Mo 0.96 -2.53 -0.30; Mo -0.96 2.61 -0.22; Mo 2.80 0.09 -0.21; Mo -2.90 -0.02 -0.34; Mo 0.88 1.34 -2.45; Mo -0.94 -1.23 -2.50; Mo -1.78 -2.43 -0.25; Mo 1.78 2.56 -0.28; Mo 1.80 -1.21 -2.49; Mo -1.80 1.32 -2.47; O -1.21 -0.45 3.28; O 1.03 1.12 3.36; O 1.20 -1.80 3.28; Mo 0.05 -3.79 1.67; O -1.58 2.15 3.33; Mo 3.81 1.51 1.72; Mo -3.57 2.63 -0.32; Mo 3.63 -2.56 -0.31; Mo -0.01 -3.80 -2.49; Mo 3.62 1.33 -2.46; Mo -3.69 -1.26 -2.49; Mo -0.02 3.89 -2.51; O 3.34 -0.04 3.22; Mo -0.02 0.05 -4.71; O -0.88 -3.25 3.35; O -3.56 0.46 3.24; Al 0.04 2.38 4.21; Al -2.34 3.55 2.44; Al 4.39 -1.15 2.15; Mo -4.51 1.47 1.66; Al -1.82 -2.01 4.24; Al 2.03 3.98 2.43; Al -2.08 0.68 4.64; O 0.56 3.88 3.35; Mo -0.90 -5.10 -0.30; Mo 0.83 5.14 -0.21; O 3.05 2.74 3.25; Al 2.70 -1.47 4.25; Mo 2.73 -3.81 -2.49; Mo 4.53 -1.25 -2.48; Al 2.44 1.27 4.56; Mo -4.57 1.32 -2.51; Mo 0.90 -2.51 -4.71; Mo 2.70 0.05 -4.69; Mo -0.92 2.62 -4.70; Mo -2.76 0.04 -4.72; O 3.74 -2.61 3.16; Al 0.58 -3.15 4.57; O -0.54 1.01 5.50; Mo -1.83 -2.53 -4.72; Mo 1.81 2.61 -4.72; O 1.44 -4.47 3.21; O 1.92 -0.30 5.48; O -0.41 -1.89 5.50; O -2.67 -0.89 5.42; O 1.45 2.56 5.50; Al 0.31 -0.38 6.38; Mo 3.62 -2.52 -4.71; Mo -3.65 2.62 -4.71; O 2.18 -2.88 5.42; O -0.84 3.57 5.43; Al -4.59 1.78 4.35; O -3.13 1.94 5.48; O 5.85 -1.21 3.23; Al -0.24 5.08 4.54; O -2.37 -3.49 5.46; O 4.17 -1.31 5.45; Mo -0.93 -5.09 -4.71; Mo 0.88 5.18 -4.72; Mo -0.92 -1.24 -6.94; Mo 0.89 1.34 -6.94; O 0.06 -4.74 5.45; Al 0.07 2.36 6.84; Mo 1.80 -1.24 -6.94; Mo -1.84 1.33 -6.94; Al -1.76 -2.15 6.87; O -5.09 0.37 5.47; Al 2.79 -1.49 6.86; Al -2.41 3.48 6.34; O -1.10 -0.61 7.67; O 0.91 0.94 7.66; Al 2.12 4.10 6.34; O 1.17 -1.62 7.67; Mo -0.03 -3.81 -6.95; Mo -3.64 -1.24 -6.95; Mo 3.62 1.34 -6.95; Mo -0.02 3.90 -6.95; Al 4.84 0.25 6.33; O -1.55 2.26 7.65; Mo 4.53 -1.23 -6.93; Mo 2.71 -3.81 -6.95; Al -4.48 1.72 6.92; Mo -4.57 1.34 -6.95; O 3.47 0.04 7.67; O -3.62 0.30 7.63; O -0.91 -3.54 7.69; O 0.73 3.91 7.62; O 3.00 2.88 7.67; O 3.65 -2.88 7.65; Al -2.12 0.64 8.69; Al 0.32 -0.45 8.97; O 1.64 -4.44 7.64; Al 2.43 1.27 8.70; Mo -0.03 0.07 -9.16; Al 0.63 -3.19 8.70; Mo 0.88 -2.54 -9.17; Mo 2.74 0.05 -9.16; Mo -2.72 0.03 -9.18; O 5.72 -0.94 7.67; Mo -0.95 2.62 -9.22; Mo -1.82 -2.53 -9.23; Mo 1.82 2.62 -9.21; Al -2.38 3.40 8.92; O -0.66 0.81 9.82; O 1.86 -0.17 9.84; Al 2.14 4.03 8.93; O -0.22 -1.94 9.84; Al -0.27 5.17 8.68; O 1.58 2.52 9.75; Mo 3.62 -2.51 -9.20; Mo -3.64 2.65 -9.16; Al 4.90 0.21 8.97; O -2.74 -0.79 9.85; O -2.93 1.91 9.76; O 2.13 -3.07 9.81; Mo 0.86 5.17 -9.13; O -0.86 3.75 9.81; Mo -0.95 -5.08 -9.20; Al -0.03 2.34 10.38; O 3.90 1.42 9.90; Al -1.85 -2.17 10.40; Al 2.77 -1.56 10.38; O 0.05 -4.59 9.86; O 4.41 -1.29 9.88; O 1.21 5.33 9.73; Mo 0.90 1.35 -11.28; Mo 1.80 -1.20 -11.19; Mo -0.86 -1.24 -11.31; Al -4.55 1.69 10.38; Mo -1.87 1.32 -11.40; Mo -0.02 3.93 -11.32; Mo -3.63 -1.20 -11.38; Mo 3.61 1.32 -11.41; Mo -0.01 -3.89 -11.44; Mo -4.57 1.32 -11.12; Mo 2.66 -3.80 -11.39; Mo 4.51 -1.27 -11.44"}, "run_times": ["relaxations with the learned potential PET-MAD, which propose the guest's sites, 3 runs (128 to 150 atoms): 104 to 139 s each on 16 vCPUs (AMD EPYC, Intel Xeon).", "r²SCAN relaxation, 13 runs (128 to 151 atoms): 215 to 1,605 s each on 8 vCPUs (AMD EPYC, Intel Xeon).", "r²SCAN single point, with a search for lower electronic states, in the DFT code, 11 runs (128 to 151 atoms): 343 to 2,044 s each on 16 vCPUs (AMD EPYC, AMD EPYC 9755, Intel Xeon).", "PBEsol stresses of the perfect crystal, for its lattice, in the DFT code (1 atoms): 5 s on 16 vCPUs (AMD EPYC).", "PBEsol single point, with a search for lower electronic states, in the DFT code, 2 runs (128 to 150 atoms): 549 to 588 s each on 16 vCPUs (Intel Xeon).", "PBEsol single point, with a search for lower electronic states, in the DFT code (128 atoms): 33 s on one H200.", "RPBE stresses of the perfect crystal, for its lattice, in the DFT code (1 atoms): 4 s on 16 vCPUs (AMD EPYC).", "RPBE single point, with a search for lower electronic states, in the DFT code, 2 runs (128 to 150 atoms): 478 to 490 s each on 16 vCPUs (Intel Xeon).", "RPBE single point, with a search for lower electronic states, in the DFT code (128 atoms): 18 s on one H200.", "PBEsol single point, with a search for lower electronic states, in the DFT code, 4 runs (150 atoms): 24 to 34 s each on one H100.", "RPBE single point, with a search for lower electronic states, in the DFT code, 4 runs (150 atoms): 24 to 45 s each on one H100.", "r²SCAN relaxation (150 atoms): 319 s on 16 vCPUs (AMD EPYC).", "r²SCAN relaxation, 5 runs (150 to 151 atoms): 19 to 23 s each on one H100.", "r²SCAN single point, with a search for lower electronic states, in the DFT code, 2 runs (150 atoms): 64 to 72 s each on one H100."]}